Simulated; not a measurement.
{"formula": "Sc2TiNbN4", "space_group": "P2/m", "property": "electric field gradients and quadrupole couplings", "method": {"name": "r²SCAN", "program": "dft", "known_error": "In our tests on 74 crystals, 83 quadrupole couplings of various elements lay typically 10% from the measured ones, and within 25% four times in five, though small ones can be far off."}, "notes": ["The gradients are for atoms at rest. Vzz is the tensor's principal value of largest size. A coupling is the size of eQVzz/h, for the isotope's tabulated quadrupole moment Q (Stone, IAEA, INDC(NDS)-0833, 2021). A site's number counts its element's sites in the structure's order."], "caution": "Some of these results are doubtful; see the notes after them.", "values": {"sites": {"Sc1": {"Vzz_1e21_V_per_m2": 0.32, "asymmetry": 0.05, "isotope": "45Sc", "quadrupole_coupling_size_MHz": 1.72, "highest_NQR_line_MHz": 0.369}, "Sc2": {"Vzz_1e21_V_per_m2": -0.33, "asymmetry": 0.25, "isotope": "45Sc", "quadrupole_coupling_size_MHz": 1.78, "highest_NQR_line_MHz": 0.378}, "Ti": {"Vzz_1e21_V_per_m2": -1.15, "asymmetry": 0.47, "isotope": "49Ti", "quadrupole_coupling_size_MHz": 6.85, "highest_NQR_line_MHz": 1.43}, "Nb": {"Vzz_1e21_V_per_m2": -1.89, "asymmetry": 0.88, "Vzz_axis": "at 63° to its shortest bond (to N)", "isotope": "93Nb", "quadrupole_coupling_size_MHz": 14.6, "highest_NQR_line_MHz": 2.27}, "N1": {"Vzz_1e21_V_per_m2": -0.45, "asymmetry": 0.33, "isotope": "14N", "quadrupole_coupling_size_MHz": 0.222, "highest_NQR_line_MHz": 0.185}, "N2": {"Vzz_1e21_V_per_m2": 0.4, "asymmetry": 0.81, "isotope": "14N", "quadrupole_coupling_size_MHz": 0.2, "highest_NQR_line_MHz": 0.19}}}, "structure": {"cell": {"a": 5.366, "b": 3.094, "c": 5.415, "beta": 109.19}, "sites": [["Sc", "1a", 0, 0, 0], ["Sc", "1e", 0.5, 0.5, 0], ["Ti", "1f", 0, 0.5, 0.5], ["Nb", "1g", 0.5, 0, 0.5], ["N", "2m", 0.243, 0, 0.7396], ["N", "2n", 0.2479, 0.5, 0.2559]], "relaxed_in": "r²SCAN", "starting_structure": "a calculated one from the Alexandria database"}, "ground_state": {"method": "r²SCAN", "program": "dft", "energy_above_hull_meV_per_atom": 72, "magnetic_order": "none"}, "notes_on_the_results": {"notes": ["By Löwdin's projections, Nb's d orbitals hold 3.79 electrons, and dxy + dx²−y² − (dxz + dyz)/2 − dz² is −0.11, with z along the axis of Vzz. These counts move charge from anions to cations, so they compare only between sites with like neighbours, and to about 0.03 electron. A positive imbalance makes Vzz more positive, but uneven p orbitals, which aren't counted, often outweigh it.", "At Sc1, Sc2, Ti, N1 and N2, a coarser mesh of k-points may change the gradient by up to a quarter, or by 0.04 × 10²¹ V/m² where it is small.", "Where the asymmetry is near 1, Vzz's sign and axis say little."]}, "run_times": {"this_property": ["r²SCAN single point with electric field gradients, 2 runs (8 atoms): 9 s (2,200 k-points) and 27 s (4,394 k-points) on 16 vCPUs (AMD EPYC).", "r²SCAN single point (8 atoms, 1,008 k-points): 9 s on 16 vCPUs (AMD EPYC).", "Together these used 12 vCPU-minutes."]}}